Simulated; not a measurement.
{"formula": "La4PtGa3", "space_group": "Pmm2", "property": "orbital make-up of the electronic states", "method": {"name": "r²SCAN, with Löwdin's projections of the states", "program": "our DFT code", "known_error": "In our tests on 61 crystals, our DFT code and VASP agreed within 0.05 eV on a centre and 1 point on a share nine times in ten, but another choice of orbitals often changes a share by 10 to 60% of itself, and typically moves a centre by 0.1 eV, or by 0.3 for an early metal's d and 0.7 for a metal's p."}, "notes": ["Our DFT code projects the states on free atoms' orbitals, made orthogonal by Löwdin's method, and our own script averages over energy, so counts and shares are approximate.", "A shell's centre is the mean energy of the middle 80% of its filled states, over all its element's atoms, and its marks are the means around their 10% and 90% points. Its count includes its share of the bonds, so a formally empty shell has one too.", "Energies are from the Fermi level, and states are counted down to −12 eV, or −17 for La 5d, Ga 4s and Ga 4p. A shell may have gaps between its marks, so its centre is a mean and needn't be a level. Weight in a distant band can pull a mark far out, and the centre too.", "Densities of states are of both spins, and are converged to about 5%, except beside narrow peaks and in dips. Those at the Fermi level are averaged over about 0.1 eV, so beside a steep edge they take in its tail.", "The rest of the states lies in shells that aren't named, such as most elements' outer s, or in no orbital, as between the atoms. Most metals' empty p shells aren't projected on, so their neighbours' counts and shares take in part of that weight.", "The d shell of La is wide enough to take in part of the neighbours' states, so its weight in the filled states and at the Fermi level can be too high.", "The f shell of La is empty in the free atom, so its count is mixed in from other states, and its weight in the filled states and at the Fermi level depends much on the projection.", "These states are calculated without spin–orbit coupling, which would split Pt 5d."], "values": {"filled_shells": {"La 5d": {"electrons_per_atom": 2.1, "centre_eV": -1.68, "lower_mark_eV": -5.3, "upper_mark_eV": -0.2}, "La 4f": {"electrons_per_atom": 0.1, "centre_eV": -1.32, "lower_mark_eV": -4.1, "upper_mark_eV": -0.1}, "Pt 5d": {"electrons_per_atom": 8.9, "centre_eV": -3.46, "lower_mark_eV": -4.0, "upper_mark_eV": -2.6}, "Ga 4s": {"electrons_per_atom": 1.1, "centre_eV": -6.0, "lower_mark_eV": -7.4, "upper_mark_eV": -3.0}, "Ga 4p": {"electrons_per_atom": 2.2, "centre_eV": -1.58, "lower_mark_eV": -4.8, "upper_mark_eV": -0.3}}, "states_at_the_fermi_level_per_eV_per_atom": 0.84, "mean_states_per_eV_per_atom_in_ranges_from_the_fermi_level": {"−1.5 to 0 eV": 0.86, "−0.3 to 0 eV": 0.95, "0 to 0.3 eV": 0.74, "0 to 1.5 eV": 0.91}, "shares_at_the_fermi_level_percent": {"La 5d": 57, "Ga 4p": 25, "La 4f": 6, "Pt 5d": 3, "Ga 4s": 1, "the rest": 8}, "states_at_the_fermi_level_per_eV_per_atom_of_its_element": {"La 5d": 0.97, "La 4f": 0.1, "Pt 5d": 0.21, "Ga 4s": 0.019, "Ga 4p": 0.56}}, "structure": {"cell": {"a": 4.37, "b": 4.532, "c": 10.981}, "sites": [["La", "1a", 0, 0, 0], ["La", "1b", 0, 0.5, 0.4784], ["La", "1c", 0.5, 0, 0.7056], ["La", "1d", 0.5, 0.5, 0.208], ["Pt", "1a", 0, 0, 0.2736], ["Ga", "1b", 0, 0.5, 0.7797], ["Ga", "1c", 0.5, 0, 0.4127], ["Ga", "1d", 0.5, 0.5, 0.9189]], "relaxed_in": "r²SCAN", "starting_structure": "a calculated one from the Alexandria database"}, "ground_state": {"method": "r²SCAN", "program": "our DFT code", "energy_above_hull_meV_per_atom": 39, "magnetic_order": "none"}, "notes_on_the_results": {"notes": ["Within 1.5 eV of the Fermi level the density of states, per eV and atom and averaged over about 0.1 eV, is highest (1.18) at +0.40 eV. Within 1.5 eV of the Fermi level it is lowest (0.63) at −1.05 eV."]}, "run_times": {"this_property": ["Our DFT code, r²SCAN single point with density of states (8 atoms, 256 k-points, 1,350-point k-mesh for the density of states): 49 s on 16 vCPUs (AMD EPYC)."]}}